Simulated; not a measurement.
{"formula": "GeTeSe", "space_group": "P2_1/m", "property": "orbital make-up of the electronic states", "method": {"name": "r²SCAN+rVV10, with Löwdin's projections of the states", "program": "our DFT code", "known_error": "In our tests on 61 crystals, our DFT code and VASP agreed within 0.05 eV on a centre and 1 point on a share nine times in ten, but another choice of orbitals often changes a share by 10 to 60% of itself, and typically moves a centre by 0.1 eV, or by 0.3 for an early metal's d and 0.7 for a metal's p."}, "notes": ["Our DFT code projects the states on free atoms' orbitals, made orthogonal by Löwdin's method, and our own script averages over energy, so counts and shares are approximate.", "A shell's centre is the mean energy of the middle 80% of its filled states, over all its element's atoms, and its marks are the means around their 10% and 90% points. Its count includes its share of the bonds, so a formally empty shell has one too.", "Energies are from the Fermi level, and states are counted down to −17 eV. A shell may have gaps between its marks, so its centre is a mean and needn't be a level. Weight in a distant band can pull a mark far out, and the centre too.", "Densities of states are of both spins, and are converged to about 5%, except beside narrow peaks and in dips. Those at the Fermi level are averaged over about 0.1 eV, so beside a steep edge they take in its tail.", "The rest of the states lies in shells that aren't named, such as most elements' outer s, or in no orbital, as between the atoms.", "These states are calculated without spin–orbit coupling, which would split Se 4p and Te 5p.", "The remaining notes are on the crystal's structure and ground state.", "The ground state's two gaps alone don't show whether spin–orbit coupling has inverted the bands."], "caution": "The crystal's structure or ground state is in some doubt; see the notes after the results.", "structure": {"cell": {"a": 6.132, "b": 3.897, "c": 6.969, "beta": 104.24}, "sites": [["Ge", "2e", 0.0153, 0.25, 0.209], ["Te", "2e", 0.6765, 0.25, 0.5243], ["Se", "2e", 0.2391, 0.25, 0.9495]], "relaxed_in": "r²SCAN+rVV10", "starting_structure": "a calculated one from the Alexandria database"}, "values": {"filled_shells": {"Ge 4s": {"electrons_per_atom": 1.7, "centre_eV": -7.85, "lower_mark_eV": -12.7, "upper_mark_eV": -1.6}, "Ge 4p": {"electrons_per_atom": 2.2, "centre_eV": null, "lower_mark_eV": null, "upper_mark_eV": -1.7}, "Te 5s": {"electrons_per_atom": 1.9, "centre_eV": -11.66, "lower_mark_eV": -13.6, "upper_mark_eV": -6.7}, "Te 5p": {"electrons_per_atom": 4.0, "centre_eV": -3.3, "lower_mark_eV": -7.2, "upper_mark_eV": -1.0}, "Se 4p": {"electrons_per_atom": 4.3, "centre_eV": -3.33, "lower_mark_eV": -7.1, "upper_mark_eV": -1.3}}, "states_at_the_fermi_level_per_eV_per_atom": 0.028, "mean_states_per_eV_per_atom_in_ranges_from_the_fermi_level": {"−1.5 to 0 eV": 0.39, "−0.3 to 0 eV": 0.054, "0 to 0.3 eV": 0.071, "0 to 1.5 eV": 0.44}, "shares_at_the_fermi_level_percent": {"Te 5p": 46, "Se 4p": 21, "Ge 4p": 17, "Ge 4s": 10, "Te 5s": 2, "the rest": 3}, "states_at_the_fermi_level_per_eV_per_atom_of_its_element": {"Ge 4s": 0.008, "Ge 4p": 0.014, "Te 5s": 0.002, "Te 5p": 0.038, "Se 4p": 0.018}}, "ground_state": {"method": "r²SCAN+rVV10", "program": "our DFT code", "energy_above_hull_meV_per_atom": 76, "magnetic_order": "none"}, "notes_on_the_results": {"notes": ["Part of Ge 4p lies far down, among the s bands, which pull its lower mark down to −13.2 eV, and can pull its centre too, which comes out at −4.82 eV, so neither is given as a value.", "Within 1.5 eV of the Fermi level the density of states, per eV and atom and averaged over about 0.1 eV, is highest (1.03) at +0.85 eV. It stays above half of that from +0.58 to +1.18 eV. Within 1.5 eV of the Fermi level it is lowest (0.009) at the upper end of that range.", "The remaining notes are on the crystal's structure and ground state.", "The ground state's bands, in r²SCAN+rVV10, touch or overlap only slightly, and that functional can close a real gap."]}, "run_times": {"this_property": ["Our DFT code, r²SCAN+rVV10 single point with density of states (6 atoms, 200 k-points, 1,870-point k-mesh for the density of states): 25 s on 16 vCPUs (AMD EPYC)."]}}